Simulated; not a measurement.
{"property": "how strain changes a point defect's energies", "host": "hcp Ti", "formula": "Ti", "defect": "Pt on a site of Ti", "symbol": "Pt_Ti", "method": "Plane-wave PAW DFT, in a supercell of 96 sites with 6×6×4 k-points, Methfessel–Paxton smearing of 0.2 eV and the defect's own symmetry, at 0 K and without vibrations, dispersion or spin–orbit coupling. It started on that site and was rattled and relaxed, and no other site was searched. PBEsol relaxed the atoms to 0.005 eV/Å without strain, and to 0.01 at each strain of the series. r²SCAN and RPBE each moved the atoms again, without strain. Each method has its own lattice and elastic constants, and its cutoff's middle is 390 eV in PBEsol, 570 eV in r²SCAN and 390 eV in RPBE. Each relaxed cell was searched for lower electronic states of that symmetry. A strained one starts from the unstrained structure and magnetic order, so another form may come lower under strain. Dipoles come from the stress less the perfect supercell's, averaged over the defect's own symmetry.", "known_error": "On about 4×4×4 k-points the main method (PBEsol, or RPBE in Fe, Co and Ni) missed 63 measured volumes of solutes and vacancies in elemental metals by just over 25% of their mean size on average, with every clear sign right, which narrowly fails a mark that was set beforehand. It was worst in iron and for both vacancies that were checked, whose contractions came out about twice the measured ones. No compound was checked. The series' departures from straight lines depend on the k-mesh, and are unsure.", "definitions": "Strain and stress are positive in tension. The conventional cell's a lies along x and its b in the plane of x and y, and tensors are listed as xx, yy, zz, yz, xz and xy. The elastic dipole is minus the formation energy's slope in the strain, with the atoms' chemical potentials fixed. The relaxation volume is that energy's slope in the pressure, where 1 Å³ is 6.24 meV/GPa. It's the crystal's change of volume at a fixed number of sites. An atom's listed neighbours are only its nearest, and may leave out bonds that are over about a tenth longer. Under biaxial strain the crystal is a film on the named plane with a free face, and under uniaxial stress a bar along the named direction with free sides, both by linear elasticity.", "notes": ["In this host the slopes under biaxial strain or uniaxial stress may depend on the k-mesh. In three of eight repeats on a finer k-mesh in non-cubic metals, a single defect's slope under biaxial strain or uniaxial stress moved by 12 to 17%, while its volume held."], "host_crystal": {"space_group": "P6_3/mmc", "a_b_c_Å": {"PBEsol": [2.901, 2.901, 4.589], "r²SCAN": [2.936, 2.936, 4.637], "RPBE": [2.967, 2.967, 4.695]}, "volume_per_atom_Å3": {"PBEsol": 16.72, "r²SCAN": 17.3, "RPBE": 17.89}, "bulk_modulus_GPa": {"PBEsol": 120, "r²SCAN": 118, "RPBE": 106}, "elastic_constants_in_PBEsol_GPa": {"C11": 178, "C12": 95, "C13": 82, "C33": 201, "C44": 41, "C66": 41}}, "structure_in_PBEsol": {"point_group_within_0.04_Å": "-6m2", "in_words": "One Pt has 12 Ti at 2.81 to 2.89 Å, and lies on a site of Ti, which in the perfect crystal has 12 neighbours at a mean 2.87 Å.", "nearest_atoms_Å": ["Pt 0.00 0.00 0.00", "Ti 1.43 -0.82 2.27", "Ti 1.43 -0.82 -2.27", "Ti 0.00 1.65 2.27", "Ti -1.43 -0.82 2.27", "Ti 0.00 1.65 -2.27", "Ti -1.43 -0.82 -2.27", "Ti -1.50 2.47 0.00", "Ti -2.89 0.06 0.00", "Ti 1.39 -2.53 0.00", "Ti 2.89 0.06 0.00", "Ti -1.39 -2.53 0.00", "Ti 1.50 2.47 0.00"]}, "elastic_dipole_eV": {"PBEsol": [-3.2, -3.2, -2.8, 0.0, 0.0, 0.0], "r²SCAN": [-3.7, -3.7, -3.4, 0.0, 0.0, 0.0], "RPBE": [-3.2, -3.2, -2.9, 0.0, 0.0, 0.0]}, "relaxation_volume_Å3": {"PBEsol": -4.1, "r²SCAN": -4.9, "RPBE": -4.7}, "slopes_of_the_formation_energy": {"meV_per_%_of_biaxial_strain": {"(0 0 1)": {"PBEsol": 41, "r²SCAN": 48, "RPBE": 42}}, "meV_per_%_of_strain_under_uniaxial_stress": {"[1 0 0]": {"PBEsol": 12, "r²SCAN": 15, "RPBE": 13}}}, "agreement_of_the_methods": "Each of the defect's volumes and slopes has 3 methods. Of the 3 that aren't close to zero, they agree on every sign, and their range is a median 16% of the largest size.", "series_in_PBEsol": {"hydrostatic_pressure": {"volume_change_%": [-1.5, 0.0, 1.5], "pressure_GPa": [1.85, 0.0, -1.74], "defect": {"change_in_formation_energy_meV": [-46, 0, 47], "mean_distance_from_Pt_to_its_12_nearest_Ti_Å": [2.836, 2.849, 2.862]}}, "biaxial_strain_on_(0 0 1)": {"strain_%": [-2.0, -1.0, 0.0, 1.0, 2.0], "stress_GPa": [-4.26, -2.1, 0.0, 2.02, 3.93], "volume_change_per_unit_strain": 1.18, "defect": {"change_in_formation_energy_meV": [-87, -43, 0, 38, 68], "mean_distance_from_Pt_to_its_12_nearest_Ti_Å": [2.83, 2.84, 2.849, 2.859, 2.868]}}, "uniaxial_stress_along_[1 0 0]": {"strain_%": [-1.0, 0.0, 1.0], "stress_GPa": [-1.24, 0.0, 1.11], "volume_change_per_unit_strain": 0.34, "defect": {"change_in_formation_energy_meV": [-18, 0, 6], "mean_distance_from_Pt_to_its_12_nearest_Ti_Å": [2.847, 2.849, 2.853]}}}, "run_times": ["PBEsol relaxation, in the DFT code (96 atoms): 36 s on 32 vCPUs (Intel Xeon).", "PBEsol relaxation and search for lower states of the perfect supercell, in the DFT code (96 atoms): 93 s on 32 vCPUs (AMD EPYC).", "PBEsol relaxation and search for lower states, in the DFT code (96 atoms): 458 s on 32 vCPUs (AMD EPYC 9755).", "PBEsol relaxations and searches for lower states under strain of the perfect supercell, in the DFT code, 3 runs (96 atoms): 123 to 207 s each on 32 vCPUs (AMD EPYC).", "PBEsol relaxations and searches for lower states under strain, in the DFT code, 3 runs (96 atoms): 541 to 1,780 s each on 32 vCPUs (AMD EPYC, Intel Xeon).", "r²SCAN relaxation and search for lower states of the perfect supercell, in the DFT code (96 atoms): 184 s on 32 vCPUs (Intel Xeon).", "r²SCAN relaxation and search for lower states, in the DFT code (96 atoms): 631 s on 32 vCPUs (AMD EPYC).", "RPBE relaxation and search for lower states of the perfect supercell, in the DFT code (96 atoms): 54 s on 32 vCPUs (AMD EPYC).", "RPBE relaxation and search for lower states, in the DFT code (96 atoms): 394 s on 32 vCPUs (Intel Xeon)."]}